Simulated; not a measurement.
{"series": "the N 1s line of N that is bonded to five Ti and one Zr at an interface, from that of the TiN electrode there, by the stack", "what_changes": "the stack, and the atom's own place and strain", "about": "These values are gathered from the members' own records, and the series may have further members that aren't given here. A pair of members is compared in the methods that have both. The methods disagree on it if two put it in opposite orders, each by more than any stated margin, and it's otherwise too close to tell if one is within that margin. Signs are counted likewise. A percentage is null where the mean size is within the margin. Agreement between methods doesn't show that they're right.", "quantities": [{"quantity": "its shift, in eV", "methods_and_checks": ["XPS binding energies by ΔSCF in VASP 6.6.1, with plane waves to 420 eV and PAW potentials, in the meta-GGA r²SCAN, the meta-GGA LAK and the GGA PBEsol, each self-consistent. A binding energy is the total energy with one core electron taken from one atom, less the ground state's, with the atoms held. The valence electrons relax about the hole. The hole is spherical and has no spin, and the other core electrons are frozen, so there are no multiplets, spin–orbit splittings, satellites or widths. The structures were relaxed beforehand in our DFT code's r²SCAN. The runs have the one k-point (¼, ¼, 0), 0.2 eV of Gaussian smearing and no spin. The electron goes to the Fermi level, so the cell stays neutral. The hole's periodic images are removed by this study's own model of a Gaussian charge between grounded plates, with the oxide's calculated optical permittivity. The metal's electrons screen the hole, partly on its own atom, whose gain is counted in the bands within about 1 eV of the Fermi level. Holes are made only in the metal and within about 5.5 Å of it, since in so small a cell a further one and its images can pull the oxide's conduction band down to the Fermi level. Each binding energy is calculated as a difference from the same line in a gas, and put on an absolute scale by the measured N 1s at 405.56 eV in NH₃ (as given in Huang, J. Chem. Theory Comput., 20, 7990, 2024). A shift uses no measured value. Against measurements, this study's HSE06 values (r²SCAN's at metals) were off on average by 0.32 eV (28.4%) in 55 shifts of atoms at interfaces or defects (with the right sign in 50 of the 51 of 0.3 eV or more), 0.33 eV (12.1%) in 16 shifts between layers (with the right sign in 16 of the 16 of 0.3 eV or more) and 0.42 eV (42% of a typical shift of 1 eV) in 38 lines counted from another element's or from a metal's Fermi level. Our marks are 25% with nine right signs in ten for each of the first two groups, and 0.5 eV for the third. By those, the first misses. Without GeO₂'s values, whose miss led us to change Ge's PAW file, the first group was 0.29 eV (26.6%) off, and the first misses. 49 more measured values have no calculated one. A measured peak's assignment to a bonding is itself often inferred, and some were measured on another shell, as Ga's and Ge's 3d. As a test of the frozen core, HSE06's shifts between gas molecules were set against all-electron ΔSCF in PySCF: N 1s was, on average over 5 shifts, 0.07 eV (2%) off. Each value is one atom's, in one small model, and atoms of one bonding differ by a few tenths of an eV in a glass. The core is frozen but for the hole."], "members": [{"member": "N16 in a stack of amorphous ZrO₂ between TiN(001) electrodes with 5.2 more O per nm², in the electrode's outer plane at interface 2", "r²SCAN": -0.62, "LAK": -0.65, "PBEsol": -0.57}, {"member": "N20 in a stack of monoclinic ZrO₂(010) between TiN(001) electrodes, in the electrode's outer plane at interface 2", "note": "The electrode has drawn O outwards, so that the oxide's outer layers are rebuilt and have O vacancies of their own. This stack's scavenging energies on an inner site of N are for the electrode's middle plane. ", "r²SCAN": -0.03, "LAK": -0.04, "PBEsol": -0.03}, {"member": "N9 in a stack of amorphous ZrO₂ between TiN(001) electrodes, in the electrode's outer plane at interface 2", "r²SCAN": -0.03, "LAK": -0.03, "PBEsol": -0.04}], "agreement": {"margin": 0.1, "all methods": {"on_each_member's_sign": {"agree": 1, "disagree": 0, "too_close_to_tell": 2}, "on_each_pair's_order": {"agree": 2, "disagree": 0, "too_close_to_tell": 1}}, "LAK against r²SCAN": {"on_each_member's_sign": {"agree": 1, "disagree": 0, "too_close_to_tell": 2}, "on_each_pair's_order": {"agree": 2, "disagree": 0, "too_close_to_tell": 1}, "mean_difference": -0.0133, "mean_absolute_difference_as_percent_of_the_mean_size": 5.9, "mean_absolute_difference_in_changes_between_members_as_percent_of_their_mean_size": 5.1}, "PBEsol against r²SCAN": {"on_each_member's_sign": {"agree": 1, "disagree": 0, "too_close_to_tell": 2}, "on_each_pair's_order": {"agree": 2, "disagree": 0, "too_close_to_tell": 1}, "mean_difference": 0.0133, "mean_absolute_difference_as_percent_of_the_mean_size": 8.8, "mean_absolute_difference_in_changes_between_members_as_percent_of_their_mean_size": 10.2}}}]}